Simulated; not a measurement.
{"formula": "Cs2Tl3Sb", "space_group": "C2/c", "property": "orbital make-up of the electronic states", "method": {"name": "r²SCAN, with Löwdin's projections of the states", "program": "our DFT code", "known_error": "In our tests on 61 crystals, our DFT code and VASP agreed within 0.05 eV on a centre and 1 point on a share nine times in ten, but another choice of orbitals often changes a share by 10 to 60% of itself, and typically moves a centre by 0.1 eV, or by 0.3 for an early metal's d and 0.7 for a metal's p."}, "notes": ["Our DFT code projects the states on free atoms' orbitals, made orthogonal by Löwdin's method, and our own script averages over energy, so counts and shares are approximate.", "A shell's centre is the mean energy of the middle 80% of its filled states, over all its element's atoms, and its marks are the means around their 10% and 90% points. Its count includes its share of the bonds, so a formally empty shell has one too.", "Energies are from the Fermi level, and states are counted down to −17 eV. A shell may have gaps between its marks, so its centre is a mean and needn't be a level. Weight in a distant band can pull a mark far out, and the centre too.", "Densities of states are of both spins, and are converged to about 5%, except beside narrow peaks and in dips. Those at the Fermi level are averaged over about 0.1 eV, so beside a steep edge they take in its tail.", "The empty d shell of Cs isn't projected on, though those of Ca, Sr and Ba are. So the other atoms' figures take in part of that weight, and can read up to about a fifth higher than they would beside one of those three.", "The rest of the states lies in shells that aren't named, such as most elements' outer s, or in no orbital, as between the atoms. Most metals' empty p shells aren't projected on, so their neighbours' counts and shares take in part of that weight.", "These states are calculated without spin–orbit coupling, which would split Cs 5p, Sb 5p and Tl 6p."], "values": {"filled_shells": {"Cs 5p": {"electrons_per_atom": 5.9, "centre_eV": -10.01, "lower_mark_eV": -10.2, "upper_mark_eV": -9.8}, "Tl 6s": {"electrons_per_atom": 1.6, "centre_eV": -5.69, "lower_mark_eV": -8.3, "upper_mark_eV": -2.8}, "Tl 6p": {"electrons_per_atom": 1.7, "centre_eV": null, "lower_mark_eV": null, "upper_mark_eV": -0.2}, "Sb 5s": {"electrons_per_atom": 1.7, "centre_eV": -8.27, "lower_mark_eV": -10.5, "upper_mark_eV": -5.9}, "Sb 5p": {"electrons_per_atom": 3.6, "centre_eV": -1.6, "lower_mark_eV": -5.2, "upper_mark_eV": -0.4}}, "states_at_the_fermi_level_per_eV_per_atom": 0.36, "mean_states_per_eV_per_atom_in_ranges_from_the_fermi_level": {"−1.5 to 0 eV": 0.61, "−0.3 to 0 eV": 0.66, "0 to 0.3 eV": 0.22, "0 to 1.5 eV": 0.28}, "shares_at_the_fermi_level_percent": {"Tl 6p": 56, "Sb 5p": 32, "Tl 6s": 4, "the rest": 7}, "states_at_the_fermi_level_per_eV_per_atom_of_its_element": {"Tl 6s": 0.029, "Tl 6p": 0.41, "Sb 5s": 0.011, "Sb 5p": 0.7}}, "structure": {"cell": {"a": 15.021, "b": 8.112, "c": 9.068, "beta": 107.53}, "sites": [["Cs", "8f", 0.1565, 0.0049, 0.0786], ["Tl", "4e", 0, 0.3071, 0.25], ["Tl", "8f", 0.1198, 0.4965, 0.5594], ["Sb", "4e", 0, 0.6864, 0.25]], "relaxed_in": "r²SCAN", "starting_structure": "a calculated one from the Alexandria database"}, "ground_state": {"method": "r²SCAN", "program": "our DFT code", "energy_above_hull_meV_per_atom": 24, "magnetic_order": "none"}, "notes_on_the_results": {"notes": ["Part of Tl 6p lies far down, among the s bands, which pull its lower mark down to −8.8 eV, and can pull its centre too, which comes out at −2.24 eV, so neither is given as a value.", "Within 1.5 eV of the Fermi level the density of states, per eV and atom and averaged over about 0.1 eV, is highest (1.02) at −1.05 eV. It stays above half of that from −1.93 to −0.93 eV, which reaches beyond those 1.5 eV. Within 1.5 eV of the Fermi level it is lowest (0.22) at +0.50 eV."]}, "run_times": {"this_property": ["Our DFT code, r²SCAN single point with density of states (12 atoms, 100 k-points, 800-point k-mesh for the density of states): 1.7 min on 16 vCPUs (Intel Xeon)."]}}